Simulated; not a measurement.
{"formula": "Ti3Zn", "space_group": "I4/mmm", "property": "electric field gradients and quadrupole couplings", "method": {"name": "r²SCAN", "program": "dft", "known_error": "In our tests on 74 crystals, none a known magnet or with a U, 83 quadrupole couplings lay typically 10% from the measured ones, but small ones can be far off, and in four salts with nearly degenerate d orbitals Fe's Mössbauer splittings were mostly 1.6 to 3 times too large."}, "notes": ["The gradients are for atoms at rest. Vzz is the tensor's principal value of largest size. A coupling is the size of eQVzz/h, for the isotope's tabulated quadrupole moment Q (Stone, IAEA, INDC(NDS)-0833, 2021). A site's number counts its element's sites in the structure's order.", "The gradients are those of the magnetic state, whose order, uneven filling of the orbitals or slight distortion can give a site a gradient or an asymmetry that the structure's symmetry forbids. Where it makes a site's atoms differ, the largest is given. An NQR line leaves out the hyperfine field of that order, which would split it."], "caution": "Some of these results are doubtful; see the notes after them.", "values": {"sites": {"Ti1": {"Vzz_1e21_V_per_m2": -2.32, "asymmetry": 0.23, "isotope": "49Ti", "quadrupole_coupling_size_MHz": 13.9, "highest_NQR_line_MHz": 2.96}, "Ti2": {"Vzz_1e21_V_per_m2": 0.18, "asymmetry": 0.89, "isotope": "49Ti", "quadrupole_coupling_size_MHz": 1.09, "highest_NQR_line_MHz": 0.214}, "Zn": {"Vzz_1e21_V_per_m2": 2.24, "asymmetry": 0.04, "Vzz_axis": "along c", "isotope": "67Zn", "quadrupole_coupling_size_MHz": 6.62, "highest_NQR_line_MHz": 1.99}}}, "structure": {"cell": {"a": 3.928, "c": 8.397}, "sites": [["Ti", "2a", 0, 0, 0], ["Ti", "4d", 0, 0.5, 0.25], ["Zn", "2b", 0, 0, 0.5]], "relaxed_in": "r²SCAN", "starting_structure": "a calculated one from the Open Quantum Materials Database"}, "ground_state": {"method": "r²SCAN", "program": "dft", "energy_above_hull_meV_per_atom": 28, "magnetic_order": "antiferromagnetic"}, "notes_on_the_results": {"notes": ["At Ti1 and Ti2, a coarser mesh of k-points may change the gradient by up to a quarter, or by 0.04 × 10²¹ V/m² where it is small.", "Where the asymmetry is near 1, Vzz's sign and axis say little.", "The remaining notes are on the crystal's structure and ground state.", "Another structure of this formula, one built by analogy with a form of Ti₃Hg, in space group Pm-3n, lies 18 meV per atom below the crystal.", "DFT often gives a metal weak moments that the real one lacks, so this one's may not be real.", "In its magnetic order, a distortion strains the crystal by up to 0.8% and shifts atoms by up to 0.01 Å, which is averaged out in the structure that is given."]}, "run_times": {"this_property": ["r²SCAN single point with electric field gradients, 2 runs (8 atoms, spin-polarised): 34 s (1,512 k-points) and 67 s (3,240 k-points) on 16 vCPUs (AMD EPYC)."]}}